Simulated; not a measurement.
{"formula": "Rh12GaB6", "space_group": "Im-3", "property": "plasma frequency and Fermi velocity", "method": {"name": "r²SCAN", "program": "The DFT code and BoltzTraP2 26.3.1", "known_error": "In our tests on 28 metals, its plasma frequencies missed the measured ones by 13% in the median and were mostly too high, most of all in the magnets Fe and FeSn, at 1.7 and 2.6 times the measured."}, "notes": ["BoltzTraP2 interpolated the bands from 148 irreducible k-points. The sums over the Fermi surface are at 300 K, without spin–orbit coupling. The plasma frequency is Drude's, unscreened. All electrons are taken to have one mean free path λ, which isn't calculated. Correlations that make electrons heavier are left out.", "These are the figures of the magnetic order that is given, and can change much with that order."], "caution": "The crystal's structure or ground state is in some doubt; see the notes after the results.", "structure": {"cell": {"a": 7.58}, "sites": [["Rh", "24g", 0, 0.1823, 0.3079], ["Ga", "2a", 0, 0, 0], ["B", "12e", 0.1199, 0, 0.5]], "relaxed_in": "r²SCAN", "starting_structure": "a calculated one from the Alexandria database"}, "values": {"plasma_frequency_eV": 2.74, "rms_fermi_velocity_1e5_m_per_s": 2.24, "resistivity_times_mean_free_path_1e-16_ohm_m2": 16.5, "spin_polarisation_of_current_percent": 19}, "ground_state": {"method": "r²SCAN", "program": "dft", "energy_above_hull_meV_per_atom": 33, "magnetic_order": "ferromagnetic", "kind_of_order_is_decided_in_this_method": false}, "notes_on_the_results": {"notes": ["The mean plasma frequency is 2.12 eV for the majority spin and 1.74 eV for the minority spin, which add in squares. In these sums the two spins have 0.35 and 0.30 states per eV and atom, with root-mean-square velocities of 2.35 and 2.10 × 10⁵ m/s. With one relaxation time, the current's spin polarisation is 19%, in favour of the majority spin.", "The remaining notes are on the crystal's structure and ground state.", "The magnetic order is undecided, since the lowest states are too close to rank with confidence. DFT often gives a metal weak moments that the real one lacks, so this one's may not be real."]}, "run_times": {"this_property": ["r²SCAN single point with band energies, 5 runs (19 atoms, 8×8×8 k-mesh, spin-polarised): from 19 s (bands at 24 k-points) to 81 s (bands at 320 k-points) on 16 vCPUs, summing to 3.8 min.", "BoltzTraP2, band interpolation and Boltzmann transport, 3 runs (19 atoms, 20 bands): from 7 s (24 irreducible k-points) to 8 s (148 irreducible k-points) on 4 vCPUs (Intel Xeon), summing to 23 s.", "Together these used 63 vCPU-minutes."]}}